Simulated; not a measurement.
{"formula": "GaN", "space_group": "P6_3mc", "property": "an insulator's gap by self-consistent GW, the same whatever the starting functional", "method": {"name": "QSGW, starting from the crystal as relaxed in r²SCAN", "program": "VASP 6.6.1; our DFT code", "as_run": ["QSGW, by VASP on top of our DFT code's G₀W₀, on the structure that r²SCAN relaxed in our DFT code, without spin–orbit coupling or phonons. Starting from HSE06, the levels and orbitals are iterated in both G and the screening."], "by_quantity": ["band gap, least direct gap: QSGW"], "in_general": "Quasiparticle self-consistent GW iterates the levels and orbitals until they reproduce themselves, so it doesn't depend on the starting functional. Its screening lacks the attraction between electrons and holes and is too weak, so its gaps were 0.55 eV wider than measured ones on average over 154 crystals (Großmann and colleagues, 2025). Spin–orbit coupling and phonons, which both narrow gaps, are left out. Our DFT code calculates the first step and VASP the further cycles. Our own scripts extrapolate the first step in plane waves and k-points, add the cycles' change, corrected for their coarse mesh, and interpolate onto denser bands."}, "notes": ["QSGW, by VASP on top of our DFT code's G₀W₀, on the structure that r²SCAN relaxed in our DFT code, without spin–orbit coupling or phonons. Starting from HSE06, the levels and orbitals are iterated in both G and the screening."], "structure": {"cell": {"a": 3.183, "c": 5.183}, "sites": [["Ga", "2b", "1/3", "2/3", 0], ["N", "2b", "1/3", "2/3", 0.3769]], "relaxed_in": "r²SCAN", "starting_structure": "a calculated one from the Materials Project"}, "values": {"band_gap_by_QSGW_in_eV": 4.24, "least_direct_gap_by_QSGW_in_eV": 4.24}, "notes_on_the_results": {"notes": ["Band gap by QSGW: 4.24 eV, direct, at Γ.", "Between the two edge states HSE06 gives a gap of 3.20 eV, one step of GW from it gives 3.82 and QSGW gives 4.24."], "on_the_method": {"caveats": ["The numerical error is about ±0.08 eV, its largest part from the first step's extrapolations."], "uncertainty_of_the_calculation": {"band gap": "0.08 eV"}}}, "run_times": {"this_calculation": ["Our DFT code, G₀W₀@HSE06 quasiparticle energies with their ground state, 2 runs (4 atoms, 121 bands, 100 eV screening cutoff): 1.9 min (75 k-points) and 3.3 min (144 k-points) on 4 vCPUs (Intel Xeon).", "Our DFT code, G₀W₀@r²SCAN quasiparticle energies with their ground state, 4 runs (4 atoms, 18 k-points): from 13 s (121 bands, 100 eV screening cutoff) to 13 min (852 bands, 400 eV screening cutoff) on 4 vCPUs (Intel Xeon), summing to 17 min.", "Our DFT code, r²SCAN single point with band energies (4 atoms, 245 k-points, bands at 25 k-points): 7 s on 4 vCPUs (Intel Xeon)."]}}